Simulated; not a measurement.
{"stack_from_the_bottom_up": "Ir(111) | 4 atomic planes of HfN(001) | Ir(111)", "subject": "The electrical resistance and the adhesion of a thin crystalline layer between two conductors, as at the floor of a via in a chip's wiring.", "series": ["Conductors on both sides of 4 atomic planes of HfN(001) (what changes is the conductor, and with it the match of the lattices)", "Liners between two crystals of Ir(111) (what changes is the liner, which is one sheet, a film of about 1 nm, or a few such films)"], "method": {"structure": "Plane-wave PAW r²SCAN in our DFT code, at 0 K, with a smooth cutoff centred on 570 eV and no spin–orbit coupling. The slab has 74 atoms and 32 Å², with vacuum beyond it and a dipole correction. Its crystals share one plane lattice, at which each bulk was relaxed along the normal. Each lead's outer planes keep that bulk's spacing, and the upper ones move as one block. The rest was relaxed with 28 k-points in the plane and 0.2 eV of Gaussian smearing, without spin.", "search": "The learned potentials PET-MAD-XS and PET-MAD proposed forms, in 360 relaxations and short anneals. Those varied each crystal's translation and twin, and the number of each lead's atoms at its face (by whole formula units), which come from or go to its bulk. 2 of 2 independent searches ended within 0.01 J/m² of PET-MAD's lowest. r²SCAN relaxed 3 forms, and the lowest that kept both leads' crystals whole is given. The faces, their terminations and orientation, and the repeat were chosen, and not searched. The interfaces were kept sharp, so mixing and reaction weren't tried.", "resistance": "Landauer transmission at zero bias between two semi-infinite perfect crystals, from plane-wave PAW DFT in our DFT code, in r²SCAN, PBEsol, LAK (the meta-GGA of Lebeda, Aschebrock and Kümmel) and PBEsol+SOC (with spin–orbit coupling), all on one structure. The junction's potential comes from a slab of 124 atoms, with about 15 Å or more of each crystal, k-points that span 38 Å or more, a Gaussian smearing of 0.1 eV and no search for lower electronic states. Each crystal's potential comes from a bulk run of its own. The plane waves fade out smoothly around 570 eV in r²SCAN, 480 eV in PBEsol, 570 eV in LAK and 480 eV in PBEsol+SOC. The conductance per area, G, is averaged over the electrons' energies at 300 K, with the atoms at rest, and is summed over 4,589 inequivalent k-points in r²SCAN, which the program refined. With G₁ and G₂ the perfect crystals' ballistic conductances, the specific resistance is 1/G − (1/G₁ + 1/G₂)/2, a formula that takes the arriving electrons' directions to be randomised. 1 fΩ m² is 10⁻¹⁵ Ω m².", "adhesion": "The work of adhesion parts two materials. A bare lead is left with a perfect, pure face, for which any atoms come from or go to its bulk, and a film stays on its other side. The stack has the same layers from both ends, so only its upper side was parted. Each half keeps the stack's plane lattice, and was shaken and relaxed by r²SCAN, with no search for reconstructions. The energies are single points with 56 k-points and 0.15 eV of smearing, extrapolated to none, each with a search for lower electronic states, which tries other magnetic orders in r²SCAN only. PBEsol and RPBE use r²SCAN's structures, scaled evenly to their own mean volume of the two leads."}, "checks_and_errors": {"resistance": "This method missed its lab check. On sharp joins of 27 pairs of elemental metals, the main method differed from the resistances measured in cold, mostly sputtered multilayers by a factor of 1.8 on average, with 16 too high, and several off by over threefold. A magnet counted by a quarter of the sum of its two spins' resistances. Without the 4 pairs that mix most in those samples the mean factor was 1.6. Where two pairs' measurements differ by over 75%, it ordered them rightly 83% of the time. Through a layer of h-BN it was many orders of magnitude under the one measurement, whose transferred sheet may not have been in clean contact. We found no usable measurement for a conducting liner, a residue or a compound's join. As a second code, SIESTA with TBtrans repeated 88 of our smaller junctions in PBEsol, on the same structures and by the same formula. Of those, 53 had a liner or residue, and 81 were drawn at random. It gave no result on 2 more. It hadn't finished 2 more. Our DFT code's whole resistance differed from SIESTA's by a median 1.9%, and by at most 17%.", "adhesion": "Works of adhesion missed our lab check, on 12 similar pairs, nearly all with Cu. Clean cells at 0 K differed from the measurements, most of which were made hot, by 99% of their size on average (10 too high).", "our_tests_of_these_stacks": "In 12 stacks, longer leads with refined k-points moved the resistance by under 4%, but by 9% through graphene. In eight, denser k-points moved the work by under 1%. Relaxing 4 Å more of each lead moved the work by up to 3%, and the resistance by up to 4% in six joins and by 5, 9 and 21% through three crystalline films. In 11 such stacks drawn at random, a search of twice the effort from another seed found a form over 0.01 J/m² lower once, by 0.08 J/m². The match matters more: Mo(001) | TiN(001) | Mo(001) had about three times the resistance and twice the adhesion with Mo[100] along TiN[110], atom for atom, as with their cube axes aligned, at 8:9 cells.", "limits": "The film has no vacancies or grain boundaries, and its atoms are at rest, so it lacks a real film's own resistivity, and its resistance needn't rise with its thickness. A real liner is often amorphous, off its formula or oxidised. A small repeat has no widely spaced misfit dislocations, and fixes the crystals' orientation and strain."}, "layers_in_r²SCAN": {"lower Ir": {"crystal": "fcc", "surface_cells": 5, "principal_strains_in_the_plane_percent": [0.0, -1.3], "strain_along_the_normal_percent": 0.4}, "HfN": {"crystal": "rock salt", "surface_cells": 3, "principal_strains_in_the_plane_percent": [2.7, 0.1], "height_from_its_lowest_atom_to_its_highest_A": 7.77, "mean_and_largest_distance_of_an_atom_from_its_crystal's_site_A": [0.18, 0.51], "least_angle_between_its_closest_rows_of_metal_atoms_and_those_of_the_crystal_below_deg": 14}, "upper Ir": {"crystal": "fcc", "surface_cells": 5, "principal_strains_in_the_plane_percent": [0.0, -1.3], "strain_along_the_normal_percent": 0.4, "least_angle_between_its_closest_rows_of_metal_atoms_and_those_of_the_crystal_below_deg": 14, "orientation": "the lower lead's"}, "atoms_added_to_the_lower_and_the_upper_lead's_perfect_face": [0, 0]}, "resistance": {"by_method": {"r²SCAN": {"specific_resistance_fOhm_m2": 25.8, "conductance_per_fOhm_m2": 0.03803, "perfect_crystal's_ballistic_conductance_per_fOhm_m2": 1.91, "percent_of_channels_reflected": 98.0, "program's_estimate_of_the_k_sum's_error_in_the_conductance_percent": 1.0}, "PBEsol": {"specific_resistance_fOhm_m2": 19.5, "conductance_per_fOhm_m2": 0.04991, "perfect_crystal's_ballistic_conductance_per_fOhm_m2": 1.94, "percent_of_channels_reflected": 97.4, "program's_estimate_of_the_k_sum's_error_in_the_conductance_percent": 1.0}, "LAK": {"specific_resistance_fOhm_m2": 29.1, "conductance_per_fOhm_m2": 0.03369, "perfect_crystal's_ballistic_conductance_per_fOhm_m2": 1.88, "percent_of_channels_reflected": 98.2, "program's_estimate_of_the_k_sum's_error_in_the_conductance_percent": 1.0}, "PBEsol+SOC": {"specific_resistance_fOhm_m2": 21.8, "conductance_per_fOhm_m2": 0.0448, "perfect_crystal's_ballistic_conductance_per_fOhm_m2": 1.84, "percent_of_channels_reflected": 97.6, "program's_estimate_of_the_k_sum's_error_in_the_conductance_percent": 1.0}}, "range_across_methods_as_percent_of_their_mean": 40.0, "what_it_adds_to_a_via_of_10_by_10_nm_in_r²SCAN_ohm": 258}, "adhesion": {"HfN | upper Ir": {"work_of_adhesion_J_m2": {"r²SCAN": 3.58, "PBEsol": 3.12, "RPBE": 2.7}, "work_functions_of_the_parted_faces_in_r²SCAN_eV": {"lower half": 2.21, "upper half": 5.57}}}, "with_copper_for_comparison": {"Cu(111) | 4 atomic planes of HfN(001) | Cu(111)": {"specific_resistance_fOhm_m2": {"r²SCAN": 3.19, "PBEsol": 2.85, "LAK": 3.44}, "work_of_adhesion_J_m2": {"r²SCAN": 1.97, "PBEsol": 1.92, "RPBE": 1.28}}}, "bonds_and_charges_in_r²SCAN": {"lower Ir | HfN": {"spacing_of_the_two_first_layers_A": 2.66, "their_ranges_of_heights_A": [0.02, 0.6], "pairs_of_the_two_materials": {"Ir-N": {"shortest_A": 3.19}, "Ir-Hf": {"shortest_A": 2.67, "within_3.43_A": {"per_nm2": 28.5, "mean_A": 2.87}}}, "atoms_at_the_interface": {"lower Ir": {"Ir": {"atoms": 5, "mean_bader_charge_e": -0.4}}, "HfN": {"Hf": {"atoms": 3, "mean_bader_charge_e": 2.12}, "N": {"atoms": 3, "mean_bader_charge_e": -1.82}}}}, "HfN | upper Ir": {"spacing_of_the_two_first_layers_A": 2.66, "their_ranges_of_heights_A": [0.6, 0.02], "pairs_of_the_two_materials": {"N-Ir": {"shortest_A": 3.19}, "Hf-Ir": {"shortest_A": 2.67, "within_3.43_A": {"per_nm2": 28.5, "mean_A": 2.87}}}, "atoms_at_the_interface": {"HfN": {"Hf": {"atoms": 3, "mean_bader_charge_e": 2.12}, "N": {"atoms": 3, "mean_bader_charge_e": -1.82}}, "upper Ir": {"Ir": {"atoms": 5, "mean_bader_charge_e": -0.4}}}}, "the leads' deeper relaxed planes": {"lower Ir": {"Ir": {"atoms": 10, "mean_bader_charge_e": 0.01}}, "upper Ir": {"Ir": {"atoms": 10, "mean_bader_charge_e": 0.01}}}, "net_bader_charge_e_per_nm2": {"lower Ir": -6.1, "HfN": 12.3, "upper Ir": -6.1}}, "structure": {"about": "The relaxed slab. Its first 10 atoms and its next 10 are perfect crystal, which the lower and the upper lead continue.", "cell_A": [[4.6479, 0.0, 0.0], [-2.3239, 6.794, 0.0], [0.0, 0.0, 44.0]], "atoms_A": [["Ir", 1.569, 5.435, 8.728], ["Ir", 3.893, 1.359, 8.728], ["Ir", -0.755, 4.076, 8.728], ["Ir", 1.569, 0.0, 8.728], ["Ir", 1.569, 2.718, 8.728], ["Ir", 3.123, 0.0, 6.5], ["Ir", 3.123, 2.718, 6.5], ["Ir", -1.525, 5.435, 6.5], ["Ir", 0.799, 1.359, 6.5], ["Ir", 0.799, 4.076, 6.5], ["Ir", 1.569, 3.748, 34.585], ["Ir", 1.569, 6.466, 34.585], ["Ir", -0.755, 2.389, 34.585], ["Ir", -0.755, 5.107, 34.585], ["Ir", 1.569, 1.03, 34.585], ["Ir", 2.339, 2.389, 36.813], ["Ir", 2.339, 5.107, 36.813], ["Ir", 0.015, 1.03, 36.813], ["Ir", 0.015, 3.748, 36.813], ["Ir", 0.015, 6.466, 36.813], ["Ir", 3.889, 1.385, 15.42], ["Ir", -0.773, 4.106, 15.398], ["Ir", -0.774, 6.774, 15.397], ["Ir", 1.564, 2.691, 15.412], ["Ir", 1.554, 5.426, 15.413], ["Ir", 3.104, 2.721, 13.156], ["Ir", -1.53, 5.436, 13.148], ["Ir", 0.777, 1.356, 13.157], ["Ir", 0.794, 4.076, 13.164], ["Ir", 3.117, 0.0, 13.166], ["Ir", 2.34, 4.075, 10.929], ["Ir", 0.016, -0.001, 10.93], ["Ir", 0.015, 2.72, 10.94], ["Ir", 0.016, 5.435, 10.926], ["Ir", 2.339, 1.355, 10.941], ["Hf", 0.455, 0.975, 17.775], ["Hf", 2.759, 3.228, 17.769], ["Hf", 0.333, 5.497, 17.782], ["N", 0.403, 3.236, 18.367], ["N", 2.744, 5.497, 18.371], ["N", 2.717, 0.968, 18.369], ["Hf", 0.41, 3.232, 20.402], ["Hf", 2.716, 5.498, 20.403], ["Hf", 2.744, 0.97, 20.403], ["N", 0.416, 5.498, 20.531], ["N", 0.399, 0.969, 20.53], ["N", 2.731, 3.233, 20.533], ["Hf", 0.394, 5.497, 22.909], ["Hf", 0.422, 0.969, 22.909], ["Hf", 2.728, 3.234, 22.91], ["N", 2.722, 0.968, 22.781], ["N", 0.408, 3.234, 22.779], ["N", 2.739, 5.498, 22.782], ["Hf", 2.805, 0.97, 25.53], ["Hf", 0.379, 3.238, 25.543], ["Hf", 2.683, 5.491, 25.537], ["N", 2.736, 3.231, 24.945], ["N", 0.421, 5.498, 24.943], ["N", 0.394, 0.97, 24.941], ["Ir", 1.584, 1.039, 27.899], ["Ir", 1.574, 3.774, 27.9], ["Ir", 1.588, 6.486, 27.915], ["Ir", -0.736, 2.36, 27.915], ["Ir", -0.751, 5.081, 27.892], ["Ir", 0.021, 6.466, 30.146], ["Ir", 2.344, 2.389, 30.148], ["Ir", 2.361, 5.109, 30.155], ["Ir", 0.021, 1.03, 30.164], ["Ir", 0.034, 3.745, 30.156], ["Ir", 0.799, 5.11, 32.372], ["Ir", 3.122, 1.031, 32.386], ["Ir", 3.123, 3.746, 32.373], ["Ir", -1.526, 6.467, 32.382], ["Ir", 0.798, 2.39, 32.383]]}, "run_times": ["r²SCAN relaxation of a bulk crystal, in our DFT code (1 atoms): 6 s on 8 vCPUs (AMD EPYC).", "r²SCAN relaxation of a bulk crystal, in our DFT code (2 atoms): 8 s on 16 vCPUs (Intel Xeon 6975P-C).", "r²SCAN relaxation of the bulk crystals on their common plane lattice, in our DFT code (2 atoms): 57 s on 16 vCPUs (AMD EPYC).", "search for the stack's forms with the learned potentials PET-MAD-XS and PET-MAD, 2 runs (74 atoms): 291 to 309 s each on 16 vCPUs (AMD EPYC).", "r²SCAN relaxation of the stack, in our DFT code, 3 runs (74 atoms): 729 to 2,407 s each on 16 vCPUs (AMD EPYC, Intel Xeon).", "r²SCAN single point, in our DFT code, in which at least one calculation stopped for want of memory: 569 s on 16 vCPUs (AMD EPYC).", "r²SCAN single point, in our DFT code (74 atoms): 1,741 s on 32 vCPUs (Intel Xeon).", "r²SCAN relaxation of one of the parted halves, in our DFT code, 2 runs (25 to 49 atoms): 68 to 2,289 s each on 16 vCPUs (AMD EPYC, Intel Xeon).", "r²SCAN single point, in our DFT code, 2 runs (25 to 49 atoms): 1,368 to 1,690 s each on 16 vCPUs (AMD EPYC, Intel Xeon).", "PBEsol relaxation of a bulk crystal, in our DFT code (1 atoms): 5 s on 8 vCPUs (AMD EPYC).", "PBEsol single point, in our DFT code, 2 runs (25 to 49 atoms): 470 to 477 s each on 16 vCPUs (AMD EPYC, Intel Xeon).", "RPBE relaxation of a bulk crystal, in our DFT code (1 atoms): 5 s on 8 vCPUs (AMD EPYC).", "RPBE single point, in our DFT code, 2 runs (25 to 49 atoms): 398 to 1,706 s each on 16 vCPUs (Intel Xeon).", "PBEsol single point, in our DFT code, in which at least one calculation stopped for want of memory: 458 s on 16 vCPUs (AMD EPYC).", "PBEsol single point, in our DFT code (74 atoms): 457 s on 32 vCPUs (AMD EPYC).", "RPBE single point, in our DFT code, in which at least one calculation stopped for want of memory: 338 s on 16 vCPUs (AMD EPYC).", "RPBE single point, in our DFT code (74 atoms): 555 s on 32 vCPUs (Intel Xeon).", "r²SCAN transmission in our DFT code (124 atoms): 2,711 s on 32 vCPUs (Intel Xeon).", "r²SCAN transmission in our DFT code (124 atoms): 575 s on one H100.", "PBEsol transmission in our DFT code, 2 runs (124 atoms): 566 to 7,386 s each on 32 vCPUs (AMD EPYC, Intel Xeon).", "LAK transmission in our DFT code, 2 runs (124 atoms): 1,046 to 8,969 s each on 32 vCPUs (AMD EPYC, Intel Xeon).", "PBEsol+SOC transmission in our DFT code, 2 runs (124 atoms): 241 to 1,743 s each on one H100."]}